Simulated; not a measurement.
{"formula": "C6H15NO2", "space_group": "P-1", "property": "electric field gradients and quadrupole couplings", "method": {"name": "r²SCAN+rVV10", "program": "dft", "known_error": "In our tests on 74 crystals, 83 quadrupole couplings of various elements lay typically 10% from the measured ones, and within 25% four times in five, though small ones can be far off."}, "notes": ["The gradients are for atoms at rest. Vzz is the tensor's principal value of largest size. A coupling is the size of eQVzz/h, for the isotope's tabulated quadrupole moment Q (Stone, IAEA, INDC(NDS)-0833, 2021). A site's number counts its element's sites in the structure's order.", "Our tests had no ²H, and no ¹⁴N in a molecule. Where water or a CH₃, NH₃ or NH₄ group turns, a measured coupling is an average, and can be far smaller.", "The remaining notes are on the crystal's structure and ground state.", "In a crystal of molecules, the gap in r²SCAN+rVV10 was typically 35 to 45% narrower than by G₀W₀ in our tests."], "values": {"sites": {"C1": {"Vzz_1e21_V_per_m2": 0.8, "asymmetry": 0.31}, "C2": {"Vzz_1e21_V_per_m2": 3.99, "asymmetry": 0.34}, "C3": {"Vzz_1e21_V_per_m2": 3.39, "asymmetry": 0.04}, "C4": {"Vzz_1e21_V_per_m2": 0.68, "asymmetry": 0.34}, "C5": {"Vzz_1e21_V_per_m2": -0.71, "asymmetry": 0.56}, "C6": {"Vzz_1e21_V_per_m2": 0.74, "asymmetry": 0.1}, "H1": {"Vzz_1e21_V_per_m2": 2.72, "asymmetry": 0.03, "isotope": "2H", "quadrupole_coupling_size_MHz": 0.188, "highest_NQR_line_MHz": 0.142}, "H2": {"Vzz_1e21_V_per_m2": 2.81, "asymmetry": 0.03, "isotope": "2H", "quadrupole_coupling_size_MHz": 0.195, "highest_NQR_line_MHz": 0.147}, "H3": {"Vzz_1e21_V_per_m2": 2.71, "asymmetry": 0.04, "isotope": "2H", "quadrupole_coupling_size_MHz": 0.187, "highest_NQR_line_MHz": 0.142}, "H4": {"Vzz_1e21_V_per_m2": 2.76, "asymmetry": 0.03, "isotope": "2H", "quadrupole_coupling_size_MHz": 0.19, "highest_NQR_line_MHz": 0.144}, "H5": {"Vzz_1e21_V_per_m2": 2.15, "asymmetry": 0.04, "isotope": "2H", "quadrupole_coupling_size_MHz": 0.148, "highest_NQR_line_MHz": 0.113}, "H6": {"Vzz_1e21_V_per_m2": 2.67, "asymmetry": 0.02, "isotope": "2H", "quadrupole_coupling_size_MHz": 0.185, "highest_NQR_line_MHz": 0.14}, "H7": {"Vzz_1e21_V_per_m2": 2.78, "asymmetry": 0.03, "isotope": "2H", "quadrupole_coupling_size_MHz": 0.192, "highest_NQR_line_MHz": 0.145}, "H8": {"Vzz_1e21_V_per_m2": 2.37, "asymmetry": 0.04, "isotope": "2H", "quadrupole_coupling_size_MHz": 0.164, "highest_NQR_line_MHz": 0.124}, "H9": {"Vzz_1e21_V_per_m2": 2.84, "asymmetry": 0.03, "isotope": "2H", "quadrupole_coupling_size_MHz": 0.196, "highest_NQR_line_MHz": 0.149}, "H10": {"Vzz_1e21_V_per_m2": 2.78, "asymmetry": 0.03, "isotope": "2H", "quadrupole_coupling_size_MHz": 0.192, "highest_NQR_line_MHz": 0.146}, "H11": {"Vzz_1e21_V_per_m2": 2.76, "asymmetry": 0.03, "isotope": "2H", "quadrupole_coupling_size_MHz": 0.191, "highest_NQR_line_MHz": 0.144}, "H12": {"Vzz_1e21_V_per_m2": 2.27, "asymmetry": 0.03, "isotope": "2H", "quadrupole_coupling_size_MHz": 0.157, "highest_NQR_line_MHz": 0.119}, "H13": {"Vzz_1e21_V_per_m2": 2.79, "asymmetry": 0.03, "isotope": "2H", "quadrupole_coupling_size_MHz": 0.193, "highest_NQR_line_MHz": 0.146}, "H14": {"Vzz_1e21_V_per_m2": 2.8, "asymmetry": 0.03, "isotope": "2H", "quadrupole_coupling_size_MHz": 0.193, "highest_NQR_line_MHz": 0.146}, "H15": {"Vzz_1e21_V_per_m2": 2.78, "asymmetry": 0.03, "isotope": "2H", "quadrupole_coupling_size_MHz": 0.192, "highest_NQR_line_MHz": 0.145}, "O1": {"Vzz_1e21_V_per_m2": -13.3, "asymmetry": 0.43, "isotope": "17O", "quadrupole_coupling_size_MHz": 8.25, "highest_NQR_line_MHz": 2.39}, "O2": {"Vzz_1e21_V_per_m2": -11.9, "asymmetry": 0.72, "isotope": "17O", "quadrupole_coupling_size_MHz": 7.35, "highest_NQR_line_MHz": 2.04}, "N": {"Vzz_1e21_V_per_m2": 2.31, "asymmetry": 0.16, "Vzz_axis": "towards a neighbouring C", "isotope": "14N", "quadrupole_coupling_size_MHz": 1.14, "highest_NQR_line_MHz": 0.902}}}, "structure": {"cell": {"a": 6.425, "b": 6.79, "c": 9.285, "alpha": 106.2, "beta": 89.69, "gamma": 98.5}, "sites": [["C", "2i", 0.0144, 0.2499, 0.3593], ["C", "2i", 0.1823, 0.7155, 0.2294], ["C", "2i", 0.2116, 0.8434, 0.6936], ["C", "2i", 0.2321, 0.9233, 0.8641], ["C", "2i", 0.2911, 0.5681, 0.1106], ["C", "2i", 0.3619, 0.6883, 0.6334], ["H", "2i", 0.0291, 0.2969, 0.4819], ["H", "2i", 0.0591, 0.387, 0.3206], ["H", "2i", 0.1209, 0.1379, 0.3153], ["H", "2i", 0.1342, 0.044, 0.9065], ["H", "2i", 0.1687, 0.1359, 0.6742], ["H", "2i", 0.1894, 0.49, 0.0113], ["H", "2i", 0.1824, 0.7953, 0.9123], ["H", "2i", 0.2562, 0.9756, 0.5153], ["H", "2i", 0.4359, 0.6497, 0.0796], ["H", "2i", 0.3508, 0.6345, 0.511], ["H", "2i", 0.32, 0.5547, 0.6771], ["H", "2i", 0.4264, 0.0925, 0.6614], ["H", "2i", 0.3957, -0.0126, 0.9002], ["H", "2i", 0.3367, 0.4501, 0.1588], ["H", "2i", 0.4756, 0.2419, 0.3315], ["O", "2i", 0.0152, 0.3123, 0.7705], ["O", "2i", 0.3002, 0.858, 0.3258], ["N", "2i", 0.2694, 0.0265, 0.6321]], "relaxed_in": "r²SCAN+rVV10", "starting_structure": "a measured one from the Crystallography Open Database"}, "ground_state": {"method": "r²SCAN+rVV10", "program": "dft", "energy_above_hull_meV_per_atom": 46, "magnetic_order": "none"}, "notes_on_the_results": {"notes": ["By Löwdin's projections, N's p orbital along the axis of Vzz holds 1.28 electrons, and the two across it 1.42 each on average. These counts move charge from anions to cations, so they compare only between sites with like neighbours, and to about 0.03 electron. In our tests an imbalance of under 0.2 electron followed the gradient poorly.", "The remaining notes are on the crystal's structure and ground state.", "Its volume ends 9% smaller than in the measured structure from which it began. The calculation leaves out thermal and zero-point expansion."]}, "run_times": {"this_property": ["r²SCAN+rVV10 single point with electric field gradients (48 atoms, 120 k-points): 12 s on 16 vCPUs (AMD EPYC).", "r²SCAN+rVV10 single point (48 atoms, 120 k-points): 20 s on 16 vCPUs (AMD EPYC).", "Together these used 8.5 vCPU-minutes."]}}